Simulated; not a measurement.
{"formula": "Pr(HF)(BF4)2F", "space_group": "P2_1/m", "property": "effective masses", "method": {"name": "r²SCAN without spin–orbit coupling or phonons, as the bare bands' conductivity masses, averaged over each edge's carriers at 300 K", "program": "Our DFT code and BoltzTraP2 26.3.1"}, "notes": ["A carrier's mass is the harmonic mean over directions.", "The distance to the next band is the least at one k-point, among the states within 0.1 eV of the edge.", "Real 4f levels, which are left out, can lie within the gap, and then take the place of a band edge.", "Values are capped at 50 mₑ. A heavier mass is only rough, and the interpolation's noise can make it far too light.", "Coordinates of k are in the reciprocal axes of the conventional cell.", "The remaining notes are on the crystal's structure and ground state.", "Pr is calculated as trivalent, with its 4f electrons held in the core, so their moment and levels are left out. Its PAW file is pslibrary's, regenerated with an added f projector that was set by agreement with VASP.", "Pr's filled 4f level can really lie above the anions' bands, and narrow the gap greatly.", "The gap in r²SCAN is usually too narrow, unless a real 4f level lies inside it."], "caution": "Some of these results are doubtful; see the notes after them.", "values": {"electron_mass_mₑ": 3.9, "electron_masses_by_direction_mₑ": {"along b": 1.6, "at 3° from [101]": 9.0, "at 16° from [10−1]": 22}, "electron_density_of_states_mass_mₑ": 4.6, "effective_density_of_conduction_states_at_300_K_per_cm3": 2.5e+20, "conduction_bottom_at": "zone-boundary point k = (0, 0, 0.5)", "distance_to_the_next_conduction_band_eV": 0.12, "hole_mass_mₑ": 5.7, "hole_masses_by_direction_mₑ": {"along b": 1.9, "along [101]": "over 50", "at 12° from [10−1]": "over 50"}, "hole_density_of_states_mass_mₑ": 10, "effective_density_of_valence_states_at_300_K_per_cm3": 8e+20, "valence_top_at": "zone-boundary point k = (0, 0, 0.5)", "distance_to_the_next_valence_band_eV": 0.12}, "structure": {"cell": {"a": 7.192, "b": 5.928, "c": 8.756, "beta": 112.88}, "sites": [["Pr", "2e", 0.2357, 0.25, 0.1582], ["B", "2e", 0.4219, 0.25, 0.8107], ["B", "2e", 0.739, 0.25, 0.5493], ["H", "2e", 0.9453, 0.25, 0.3636], ["F", "2a", 0, 0, 0], ["F", "2e", 0.2809, 0.25, 0.8868], ["F", "2e", 0.33, 0.25, 0.6428], ["F", "2e", 0.5757, 0.25, 0.3959], ["F", "2e", 0.9192, 0.25, 0.525], ["F", "2e", 0.9522, 0.25, 0.2561], ["F", "4f", 0.2695, 0.5575, 0.3605], ["F", "4f", 0.4527, 0.5573, 0.1322]], "relaxed_in": "r²SCAN", "starting_structure": "a calculated one from the Materials Project"}, "ground_state": {"method": "r²SCAN", "program": "our DFT code", "energy_above_hull_meV_per_atom": 0, "magnetic_order_without_4f_moments": "none"}, "notes_on_the_results": {"notes": ["Holes, whose edge lies at the zone-boundary point k = (0, 0, 0.5): 1.95 mₑ along b, 83 along [101] and 5800 at 12° from [10−1], with a harmonic mean of 5.70. Their density-of-states mass, with all bands and valleys, is 10.1 mₑ. At the edge's own wavevector, the next band lies 0.23 eV lower. Among the states within 0.1 eV of the edge, that vertical distance falls to about 0.12 eV."], "on_the_method": {"known_error": "We have no test on bands as narrow as its electrons' and holes', whose masses depend strongly on the functional, and whose real carriers often hop as small polarons."}}, "run_times": {"this_property": ["Our DFT code, r²SCAN single point with band energies, 4 runs (28 atoms, 30 k-points): from 9 s (bands at 53 k-points) to 32 s (bands at 320 k-points) on 16 vCPUs (AMD EPYC), summing to 92 s.", "BoltzTraP2, band interpolation and Boltzmann transport (28 atoms, 11 bands, 196 irreducible k-points): 5 s on 4 vCPUs (AMD EPYC).", "Together these used 25 vCPU-minutes."]}}